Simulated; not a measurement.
{"formula": "PbFe2(AsO4)2(OH)2", "space_group": "C2/m", "property": "surface energy and band edges", "of": {"face": "(0 0 1)", "termination": "half a plane of PbO2, with As at 1.54 Å beneath it as cut"}, "method": {"name": "r²SCAN+U (U = 2.5 eV on Fe) on a slab, with HSE06 for the band edges that are marked so", "program": "dft", "known_error": "Magnets with a gap are untested, and on ten faces of other crystals ionisation energies were on average 0.8 eV too low in r²SCAN and 0.4 eV off in HSE06, and up to 1.7 and 1.1 too low. No slab in those tests had a U."}, "notes": ["The slab was started in the crystal's magnetic order, and no other was tried at the face.", "The moments are sizes, for each element's outermost atoms, however deep those lie. Each is within a sphere whose radius is about 0.4 of its atom's shortest bond, so a change in that bond at the face changes the value by that alone.", "The cut leaves half of one plane on each side, and a face that ends in a whole plane can have very different values.", "With a U, the d or f electrons at a face may have several states, and no other was sought.", "The slab is bare and stoichiometric. A learned potential (PET-OMat) chose its cut and starting positions, from which r²SCAN+U relaxed it, with its middle held. A reconstruction may have been missed.", "The remaining notes are on the crystal's structure and ground state.", "In our tests on oxides, the gap in r²SCAN with a U missed measured ones by 0.5 eV on average, and was about as often too wide as too narrow.", "r²SCAN+U can choose the wrong magnetic order, or give one to a crystal that really has none."], "caution": "Some of these results are doubtful; see the notes after them.", "values": {"surface_energy_J_per_m2": 0.4, "ionisation_energy_eV": 6.99, "electron_affinity_eV": 4.69, "ionisation_energy_hse06_eV": 7.61, "electron_affinity_hse06_eV": 4.39, "gap_at_face_eV": 2.29, "tensile_surface_stress_averaged_over_directions_N_per_m": 0.7, "outer_atoms_move_out_from_slab_middle_A": {"Pb": -0.27, "O": {"least": -0.16, "greatest": 0.09}}, "moment_within_spheres_of_topmost_atoms_μB": {"Fe": 4.0}, "their_moment_within_spheres_in_the_crystal_μB": {"Fe": 3.99}}, "structure": {"cell": {"a": 9.109, "b": 6.23, "c": 7.624, "beta": 114.01}, "sites": [["Pb", "2a", 0, 0, 0], ["Fe", "4f", 0.25, 0.25, 0.5], ["H", "4i", 0.2156, 0, 0.7383], ["As", "4i", 0.4194, 0, 0.2155], ["O", "4i", 0.1776, 0, 0.5983], ["O", "4i", 0.283, 0, 0.991], ["O", "4i", 0.3121, 0, 0.3591], ["O", "8j", 0.0353, 0.2761, 0.269]], "relaxed_in": "r²SCAN+U (U = 2.5 eV on Fe)", "starting_structure": "a measured one from the Crystallography Open Database", "slab": {"atoms": 102, "thickness_A": 20.9, "surface_cell": {"a": 6.23, "b": 9.11, "gamma": 90.0}}}, "ground_state": {"method": "r²SCAN+U", "program": "dft", "energy_above_hull_meV_per_atom": 6, "magnetic_order": "antiferromagnetic"}, "notes_on_the_results": {"notes": ["Relaxing moves H atoms by up to 1.7 Å, so the values are of a face that has rearranged, and may no longer end as it was cut.", "The cut breaks 10.6 Pb–O (2.59 to 2.61 Å) bonds per nm², besides 3.5 Pb–O (3.04 Å) contacts and 7.0 H···O (1.77 Å) hydrogen bonds, for the two new faces together.", "The values leave out spin–orbit coupling, which takes the crystal's gap from 2.29 to 2.27 eV, and can move both band edges."]}, "run_times": {"this_property": ["The learned potential PET-OMat, first guess at the structure, which DFT may not use (34 atoms): 10 s on 4 vCPUs (AMD EPYC).", "The learned potential PET-OMat, screening and relaxations of candidate slabs, 8 runs: from 9 s (at most 96 atoms) to 15 min (at most 200 atoms, 8 faces) on 16 vCPUs (AMD EPYC), summing to 38 min.", "r²SCAN+U relaxation in a fixed cell, 8 runs (spin-polarised, cell with vacuum): from 50 s (68 atoms, 6 k-points, 6 steps) to 9.2 min (170 atoms, 6 k-points, 8 steps) on 16 vCPUs, summing to 32 min.", "r²SCAN+U single point, 18 runs (spin-polarised): from 12 s (34 atoms, 48 k-points) to 9.6 min (170 atoms, 9 k-points, cell with vacuum) on 16 vCPUs, summing to 35 min.", "r²SCAN+U single point (170 atoms, 36 k-points, spin-polarised, cell with vacuum): 20 min on 32 vCPUs (AMD EPYC).", "r²SCAN+U single point with band energies, 5 runs (spin-polarised): from 12 s (34 atoms, 24 k-points, bands at 1 k-point) to 16 min (170 atoms, 8 k-points, bands at 14 k-points, cell with vacuum) on 16 vCPUs, summing to 37 min.", "HSE06 single point with band energies (34 atoms, 24 k-points, bands at 1 k-point, spin-polarised): 67 s on 16 vCPUs (AMD EPYC).", "HSE06 single point, 4 runs (spin-polarised, cell with vacuum): from 2.1 min (102 atoms, 2 k-points) to 7.2 min (136 atoms, 2 k-points) on 16 vCPUs (AMD EPYC), summing to 15 min.", "Together these used 53 vCPU-hours.", "These runs were for 5 cuts of its faces together."]}}